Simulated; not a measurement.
{"formula": "RhAs2", "space_group": "P2_1/c", "property": "point defect", "of": {"defect": "Sn on As's site", "site": ["As", "4e", 0.3434, 0.6274, 0.1311]}, "method": {"name": "r²SCAN supercell at one k-point, searched from several starting structures in PBEsol, corrected for its size, and set against HSE06's band edges", "program": "VASP 6.6.1, with our DFT code for the band edges and the permittivity, and pydefect 0.10.1 for the correction", "known_error": "Twenty-four acceptors' levels were 0.26 eV from measured ones on average, and mostly too deep; formation energies were 0.5 eV off for Schottky and Frenkel pairs, nearly all in halides, and a like calculation of neutral oxygen vacancies was 0.8 eV off."}, "notes": ["This method can miss carriers that trap themselves on low-spin Co in its oxides, so it may miss one on Rh here, and a shallow level may in truth be deep.", "Only the nearest neighbours are listed, so longer bonds may be left out."], "caution": "The crystal's structure or ground state is in some doubt; see the notes after the results.", "structure": {"cell": {"a": 6.092, "b": 6.106, "c": 6.178, "beta": 114.17}, "sites": [["Rh", "4e", 0.2278, 0.0009, 0.2114], ["As", "4e", 0.1614, 0.1291, 0.8182], ["As", "4e", 0.3434, 0.6274, 0.1311]], "relaxed_in": "r²SCAN", "starting_structure": "a calculated one from the Materials Project"}, "values": {"host_band_gap_eV": 0.72, "stable_charges": [0, -1], "transition_levels": [{"charges": "0/-1", "above_valence_band_eV": 0.01, "below_conduction_band_eV": 0.72, "kind": "shallow acceptor"}], "formation_energy_with_fermi_level_at_valence_band_top_eV": {"0": 0.82, "-1": 0.83}, "formation_energy_with_fermi_level_in_mid_gap_eV": 0.47, "growth_for_these_energies": {"favours_the_defect": "most", "chemical_potentials_from_elements_at_0_K_eV": {"Sn": -0.03, "As": -0.27}, "in_equilibrium_with": ["solid RhSn₂ from the Materials Project"]}}, "ground_state": {"method": "r²SCAN", "program": "our DFT code", "energy_above_hull_meV_per_atom": 0, "magnetic_order": "none"}, "notes_on_the_results": {"notes": ["Charges from +1 to −1 were calculated, in a supercell of 72 atoms whose images lie 11.3 Å apart. There, at one mean-value k-point, away from Γ, VASP relaxed seven defect structures with PBEsol, and then, with r²SCAN, the best at each charge that the defect held. A relaxation stops, often at its first step in the second functional, once it is predicted to gain under 4 meV more in the first or 8 meV in the second, and that gain is counted. One that runs out of steps may have up to 50 meV left. The size correction (after Kumagai and Oba) uses a static permittivity of 28 to 30 by axis, from our DFT code's perturbation theory with r²SCAN. That functional gives this crystal a direct gap of only 0.54 eV, so the permittivity is a rough one, from a coarse k-mesh that avoids the points of high symmetry. Of two sites it is on the one that is lowest at a charge of −1, by 0.18 eV in PBEsol. Its other charges were started only there, and on another site its levels may differ.", "Aligned by the mean electrostatic potential, HSE06's valence-band top lies 0.19 eV below r²SCAN's, and its conduction-band bottom 0.11 eV above r²SCAN's, whose gap is 0.43 eV with the supercell's settings. Unless it is said below, a deep level stays put while those edges move, so its depth changes by that edge's shift.", "The level (0/−1) is shallow: no deeper state of its hole was found by a search that began in PBEsol, and a hydrogen-like model with a calculated band mass of 0.48 free-electron masses binds it by under 0.01 eV.", "At a charge of −1, it has 3 Rh at 2.57 to 2.63 Å and 1 As at 2.59 Å, where As had 1 As at 2.46 Å and 3 Rh at 2.51 Å.", "The remaining notes are on the crystal's structure and ground state.", "An estimate puts this formula's other structure higher. It rests on a stored DFT result in ABINIT's r²SCAN, shifted by a fit to the scale of our DFT code's r²SCAN. Only the shift depends on a structure that a learned potential relaxed.", "In r²SCAN, a gap as narrow as this crystal's is often half the real one, or less."]}, "run_times": {"this_property": ["Our DFT code, r²SCAN single point (12 atoms, 48 k-points): 6 s on 4 vCPUs (AMD EPYC).", "Our DFT code, HSE06 single point with band energies (12 atoms, 72 k-points, bands at 7 k-points): 2.9 min on 16 vCPUs (AMD EPYC).", "Our DFT code, r²SCAN single point with band energies (12 atoms, 96 k-points, bands at 4 k-points): 9 s on 4 vCPUs (AMD EPYC).", "Our DFT code, r²SCAN DFPT permittivity and Born charges with their ground state (12 atoms, 40 k-points): 3.3 min on 16 vCPUs (AMD EPYC).", "Our DFT code, r²SCAN DFPT Γ-point phonons with their ground state (12 atoms, 40 k-points): 11 min on 16 vCPUs (AMD EPYC).", "pydefect, finite-size charge corrections, 6 runs: 3 s each on 4 vCPUs (AMD EPYC), summing to 18 s.", "Its runs, timed or not, include those on the perfect crystal, and any on an element, but not those behind its hull of competing phases."]}}